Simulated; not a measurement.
{"formula": "RhO2", "space_group": "Pa-3", "property": "optical response and colour of a metal", "method": {"name": "r²SCAN", "program": "dft", "known_error": "In our tests on 21 metals, its reflectance near 633 nm missed the measured one by 4 percentage points in the median, but by 19 to 28 in copper, TiN and AuAl₂, and in an earlier test by 38 in VN."}, "notes": ["The spectrum is that of independent particles, without local fields or spin–orbit coupling. The free electrons' damping isn't calculated, but taken as 0.1 eV. The transitions between bands are smeared by 0.1 eV, and their lifetimes, which would smooth peaks and dips, are left out.", "A reflectance is a flat surface's at normal incidence, and the colour is that of its mirror reflection in daylight. They and ε are means over polarisations. The film is free-standing and has that mean ε, and the sunlight is AM1.5G. The sphere is far smaller than the wavelength, and a value for a range is a mean over photon energy. The dip is the lowest clear local minimum from 390 to 750 nm, and its place is only rough.", "These are the figures of the magnetic order that is given, and can change much with that order. The plasma energy and colour can be far off if the moments are false.", "The lowest plasmon is taken as the first energy at which ε₁ rises through zero with an ε₂ under 2, or under 5 if that zero is sharp. The strongest peak of energy loss can lie far higher. Over 8 eV ε₁ often grazes zero, so the plasmon can be many eV wide, and another zero could have counted. Its energy hasn't been tested against measurement.", "The remaining notes are on the crystal's structure and ground state.", "Without a U, r²SCAN can turn an insulating oxide or halide with moments into a metal.", "r²SCAN can give a metal moments that are too large, or that the real one lacks, and can choose the wrong order."], "caution": "The crystal's structure or ground state is in some doubt; see the notes after the results.", "structure": {"cell": {"a": 4.843}, "sites": [["Rh", "4a", 0, 0, 0], ["O", "8c", 0.3527, 0.3527, 0.3527]], "relaxed_in": "r²SCAN", "starting_structure": "a calculated one from the Open Quantum Materials Database"}, "values": {"unscreened_plasma_energy_of_free_electrons_eV": 2.42, "lowest_plasmon_eV": 10.31, "interband_onset_eV": null, "reflectance_percent": {"450 nm": 29, "550 nm": 27, "633 nm": 27, "650 nm": 27}, "permittivity_at_633_nm": {"ε1": 4.7, "ε2": 6.0}, "dip_in_reflectance": {"wavelength_nm": 570, "reflectance_percent": 26}, "interband_ε2": {"0.5 eV": 28, "0.75 eV": 16, "1 eV": 17, "1.25 eV": 16, "1.5 eV": 10, "2 eV": 5.9, "3 eV": 7.3, "5 eV": 13}, "colour_CIELAB": {"L*": 59, "a*": 0, "b*": -4, "C*": 4}, "sunlight_absorbed_by_an_opaque_piece_percent": 62, "daylight_through_a_10_nm_film_percent": 55, "absorption_of_a_small_sphere_in_water_um2_per_um3": {"400 to 700 nm": 11, "700 to 1350 nm": 9.9}, "mean_interband_ε2_from_800_to_2500_nm": 16}, "ground_state": {"method": "r²SCAN", "program": "dft", "energy_above_hull_meV_per_atom": 56, "magnetic_order": "ferromagnetic"}, "notes_on_the_results": {"notes": ["The mean ε₁ first rises through zero at 0.78 eV, but with an ε₂ of 16 that is too damped to count as a plasmon. The lowest zero that is sharp, or has little loss, is the plasmon at 10.31 eV.", "Up to 8 eV, the mean ε₂ of the transitions between bands has local peaks of 13 at 3.6 eV and 14 at 5.2 eV. It is already over 1 at 0.3 eV, the lowest energy that is looked at, so no onset is given. A clear window, in which it stays under 1 just above the plasmon, is looked for only where the plasmon lies under 5 eV.", "Between 0.5 and 5 eV, a small sphere of it in water absorbs with its most prominent peak at 1.64 eV, where its cross-section for each volume is 16 μm² per μm³ and ε is 1.6 + 7.9i. By 5 eV that cross-section has risen further, to 29. The sphere's plasmon needs ε₁ near −3.5 and a small ε₂.", "The remaining notes are on the crystal's structure and ground state.", "The crystal lies 56 meV per atom above another structure of this formula, a measured one (COD 1538934) in space group P4_2/mnm.", "The ground state leaves out spin–orbit coupling, which is strong on Rh, and can change or remove the moments, and with them the order and any gap."]}, "run_times": {"this_property": ["r²SCAN single point with independent-particle optics (12 atoms, 864 k-points, 60 empty bands, spin-polarised): 13 min on 4 vCPUs (AMD EPYC)."]}}